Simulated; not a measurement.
{"formula": "MnF4", "space_group": "P2_1/c", "property": "lattice thermal conductivity", "of": {"temperature_K": 300}, "method": {"name": "the phonons' Boltzmann equation with three-phonon, four-phonon and isotope scattering but none by spins, and wave-like tunnelling between branches, on forces from r²SCAN+U+rVV10", "program": "The DFT code, phono3py 4.13 and FourPhonon 1.3, with our own scripts for the force constants", "known_error": "In our test of r²SCAN+rVV10 near 300 K on 14 crystals of layers or chains, and none of molecules, it was typically a factor of 1.4 from the measured value, and mostly too high. None of those was a metal or a magnet, or held hydrogen."}, "notes": ["The conductivity is a mean over directions, for the perfect lattice as it is at 0 K, whether or not that survives to this temperature.", "The force constants were fitted to the forces in 36 randomly displaced supercells, with Born charges found by perturbation theory with PBEsol+U, on the crystal as relaxed in that, with a U of 3.9 eV on Mn.", "Across weak bonds the value is the least sure: in three layered crystals, other random supercells moved it by 11 to 24%, and the ratio of the best direction to the worst by up to 37%.", "The forces are those of the antiferromagnetic state that was calculated, at 0 K. Heat that the spins carry is left out, and so is their scattering of phonons. That scattering would lower the lattice's part, above all where the spins are disordered. In our test at 300 K, MnF₂, MnO and MnTe, and NiO and Fe₂O₃ with a U, came out at 0.7 to 1.4 times their measured conductivities, but Cr₂O₃ at 3.4 times.", "The strongest bonds set the cubic forces' share, which says little of a loosely held atom.", "The carriers' medians are weighted by the heat that each mode carries, and that of the free path needn't be the product of the other two. These medians follow whichever modes still carry the heat, so more scattering can raise them.", "The carriers' speed along a direction is only its part that way, and the figures that name no direction are of the mean.", "Branches are counted from the lowest at each wavevector.", "The phonons' mesh has 315 wavevectors, and a listed mode's share of the heat is that of all its equivalent wavevectors together. The modes nearest Γ also stand for the longer waves that the mesh misses, so their shares, and those of the lowest frequencies, depend on the mesh. The four-phonon rates are sampled at random, so the lifetime and share of a mode that is scattered mostly that way can be far off.", "Tunnelling between branches is in the conductivity, and is left out of the shares of the heat and of the medians.", "An element's sites are numbered in the order in which the structure lists them.", "The heat capacity and the diffusivity too are the vibrations' alone.", "Wavevectors q are in the reciprocal axes of the conventional cell.", "The remaining notes are on the crystal's structure and ground state.", "In our tests on five chlorides and bromides, the gap in r²SCAN with a U was up to 1.5 eV too narrow. We have tested no fluoride, whose gap may be several eV too narrow.", "r²SCAN+U+rVV10 can choose the wrong magnetic order, or give one to a crystal that really has none."], "caution": "The crystal's structure or ground state is in some doubt; see the notes after the results.", "structure": {"cell": {"a": 5.308, "b": 4.704, "c": 9.39, "beta": 93.54}, "sites": [["Mn", "4e", 0.1422, 0.0254, 0.3706], ["F", "4e", 0.0613, 0.207, 0.2003], ["F", "4e", 0.163, 0.6566, 0.0463], ["F", "4e", 0.2988, 0.1838, 0.9391], ["F", "4e", 0.402, 0.6344, 0.8087]], "relaxed_in": "r²SCAN+U+rVV10 (U = 1.7 eV on Mn)", "starting_structure": "a guess, made by putting other elements into another crystal's structure, and relaxing or resizing it with learned potentials"}, "values": {"conductivity_W_per_m_K": 2.2, "conductivity_by_axis_W_per_m_K": {"a": 1.0, "b": 2.2, "c": 3.4}, "isotopically_pure_conductivity_W_per_m_K": 2.2, "conductivity_in_100_nm_grains_W_per_m_K": 1.8, "conductivity_by_axis_within_one_100_nm_grain_W_per_m_K": {"a": 0.86, "b": 1.8, "c": 2.7}, "frequency_below_which_heat_is_carried_in_100_nm_grains_cm-1": {"50%": 55, "90%": 295}, "percent_of_heat_by_the_lowest_three_branches_in_100_nm_grains": 60, "lattice_thermal_diffusivity_mm2_per_s": 0.79, "isochoric_heat_capacity_MJ_per_m3_K": 2.74, "heat_carriers": {"median_free_path_nm": 12, "median_speed_km_per_s": 2.1, "median_lifetime_ps": 5.7, "percent_of_heat_capacity_that_carries_half_the_heat": 1.1}, "heat_carriers_along_the_best_direction": {"median_speed_km_per_s": 1.9, "median_lifetime_ps": 5.8, "percent_of_heat_capacity_that_carries_half_the_heat": 0.59}, "heat_carriers_along_the_worst_direction": {"median_speed_km_per_s": 1.3, "median_lifetime_ps": 6.4, "percent_of_heat_capacity_that_carries_half_the_heat": 0.46}, "frequency_below_which_heat_is_carried_cm-1": {"50%": 50, "90%": 261}, "percent_of_heat_by_frequency_cm-1": {"0 to 50": 49, "50 to 100": 29, "100 to 150": 3, "150 to 200": 3, "200 to 250": 4, "250 to 300": 3, "300 to 350": 2, "350 to 400": 1, "400 to 450": 1, "over 450": 4}, "percent_of_heat_by_branch": {"1": 17, "2": 26, "3": 24, "4": 5, "5": 5, "6": 1, "7 to 60": 22}, "modes_that_carry_the_most_heat": [{"branch": 3, "at": "q = (0, 0, 1/5)", "equivalent_wavevectors": 2, "frequency_cm-1": 35, "speed_km_per_s": 4.8, "lifetime_ps": 24, "percent_of_heat": 5.0}, {"branch": 2, "at": "q = (0, 0, 1/5)", "equivalent_wavevectors": 2, "frequency_cm-1": 21, "speed_km_per_s": 2.9, "lifetime_ps": 47, "percent_of_heat": 3.5}, {"branch": 2, "at": "q = (0, 1/9, 0)", "equivalent_wavevectors": 2, "frequency_cm-1": 24, "speed_km_per_s": 3.0, "lifetime_ps": 33, "percent_of_heat": 3.0}, {"branch": 3, "at": "q = (0, 1/9, 1/5)", "equivalent_wavevectors": 4, "frequency_cm-1": 47, "speed_km_per_s": 4.1, "lifetime_ps": 9.1, "percent_of_heat": 2.6}, {"branch": 3, "at": "q = (1/7, 0, −1/5)", "equivalent_wavevectors": 2, "frequency_cm-1": 46, "speed_km_per_s": 4.3, "lifetime_ps": 9.3, "percent_of_heat": 1.7}, {"branch": 3, "at": "q = (1/7, 1/9, −1/5)", "equivalent_wavevectors": 4, "frequency_cm-1": 54, "speed_km_per_s": 3.8, "lifetime_ps": 6.8, "percent_of_heat": 1.6}, {"branch": 2, "at": "q = (0, 1/9, 1/5)", "equivalent_wavevectors": 4, "frequency_cm-1": 26, "speed_km_per_s": 2.5, "lifetime_ps": 14, "percent_of_heat": 1.5}, {"branch": 3, "at": "q = (0, 1/9, 0)", "equivalent_wavevectors": 2, "frequency_cm-1": 27, "speed_km_per_s": 3.3, "lifetime_ps": 13, "percent_of_heat": 1.5}], "heat_capacity_weighted_anharmonic_linewidth_percent_of_frequency": 2.2, "cubic_forces_at_classical_thermal_displacements_percent_of_harmonic": 16, "four_phonon_percent_of_heat_carrying_phonons_scattering": 19, "tunnelling_percent_of_conductivity": 10}, "ground_state": {"method": "r²SCAN+U+rVV10", "program": "dft", "energy_above_hull_meV_per_atom": 17, "magnetic_order": "antiferromagnetic"}, "notes_on_the_results": {"notes": ["The conductivity would be 26% higher without four-phonon scattering, and 1% lower in the relaxation-time approximation.", "Our own correction for the longest sound waves, which phono3py's mesh samples poorly, gives 12% of the conductivity.", "The grains' walls are taken to scatter every phonon. The conductivity in grains includes 0.22 W/(m K) of tunnelling, which was calculated again with the walls' scattering added to the modes' widths. The values by axis within one grain include tunnelling.", "Tunnelling isn't calculated again for the mean values without four-phonon scattering and with one isotope of each element, but is held at 0.22 W/(m K).", "By the fitted force constants, the lowest optical mode at Γ is 61 cm⁻¹, moving the atoms mostly along b, with 73% of its kinetic energy on F (36% on F4 and 24% on F3) and 27% on Mn; and the lowest mode of the waves that double the cell, at q = (0, 0, 1/2), is 42 cm⁻¹, moving the atoms mostly along a, with 61% of its kinetic energy on F (18% on F4 and 16% on F1) and 39% on Mn. A mode can be low because its atoms are heavy, so these shares needn't show which atom is held most loosely.", "A separate calculation of its harmonic spectrum, by frozen waves, found no imaginary mode at its own wavevectors.", "The remaining notes are on the crystal's structure and ground state.", "The crystal's relaxation moved far from the starting structure.", "The crystal lies 17 meV per atom above another structure of this formula, one from the Materials Project in space group I4_1/a."]}, "run_times": {"this_property": ["Drawing of randomly displaced supercells: 3 s on 4 vCPUs (Intel Xeon).", "r²SCAN+U+rVV10 single point, 40 runs (spin-polarised): from 23 s (200 atoms, 1 k-point) to 3.1 min (200 atoms, 4 k-points) on 16 vCPUs, summing to 36 min.", "PBEsol+U single point (40 atoms, 24 k-points, spin-polarised): 6 s on 16 vCPUs (AMD EPYC).", "PBEsol+U relaxation, 3 runs (40 atoms, spin-polarised): from 8 s (18 k-points, 2 steps) to 26 s (24 k-points, 13 steps) on 16 vCPUs (AMD EPYC), summing to 54 s.", "PBEsol+U single point with band energies, 2 runs (40 atoms, 72 k-points, spin-polarised): 30 s (bands at 50 k-points) and 36 s (bands at 61 k-points) on 16 vCPUs (AMD EPYC).", "PBEsol+U DFPT permittivity and Born charges with their ground state (40 atoms, 30 k-points, further k-points of its own for the field's response, spin-polarised): 45 s on 16 vCPUs (AMD EPYC).", "phono3py and FourPhonon, phonon Boltzmann transport with three-phonon scattering and randomly sampled four-phonon processes, after a fit of force constants to given forces (20 atoms, 315 three-phonon q-points): 6.0 min on 16 vCPUs (Intel Xeon).", "Together these used 12 vCPU-hours."]}}